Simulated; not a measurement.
{"reaction": "[Ge(OH)₄] + Cl⁻ + H⁺ ⇌ [GeCl(OH)₃] + H₂O", "what": "Exchange of hydroxide, oxide or water for Cl⁻, and a proton, to give Ge(IV) with 1 × chloride, at a net charge of 0", "ligand": {"name": "chloride", "as_a_neutral_molecule": "HCl", "SMILES_without_its_movable_protons,_and_with_its_donors_numbered": "[Cl-:1]"}, "about": "An equilibrium in water at 25 °C and infinite dilution, of the sort that decides what wet etches, cleans and polishes dissolve and keep in solution. A complex here has one central atom, and is given in its lowest form found, with whatever number of bound waters that has. Ions and ligands are crossed to fill series, so many of these species would really precipitate, polymerise or react further, or form too slowly to be seen, and none of that is considered.", "series": ["Exchange of hydroxide, oxide or water for Cl⁻, and a proton, to give M(IV) with 1 × chloride, at a net charge of 0", "Exchange of hydroxide, oxide or water for L, with a charge of −1, and a proton, to give Ge(IV) with 1 × L, at a net charge of 0", "Exchange of hydroxide, oxide or water for Cl⁻, and a proton, to give Ge(IV) with n × chloride, at a net charge of 0", "Exchange of hydroxide, oxide or water for Cl⁻, and a proton, to give Ge(IV) with 1 × chloride, at a net charge of q"], "method": {"solvent": "There are two models of the water, both inside a continuum. The fuller one gives each solute 12 explicit outer waters, beyond any that are bound to its centre. The other has no outer waters. The continuum has no hydrogen bonds, and hydrates small or highly charged ions too weakly, so without outer waters a reaction that neutralises charge is often too favourable by many powers of ten.", "structures": "The learned potential OrbMol-v2, with a cheap continuum and corrections from DFT, searched the number of bound waters, the donors, the protons' places, the shape and the conformation. The lowest forms were then relaxed in B3LYP-D4 by PySCF, in C-PCM water with SMD's radii, with def2-SVP on H to F, def2-TZVP on heavier atoms (less the main groups' f functions), and diffuse functions on N, chalcogens and halogens. They were ranked by their free energy in ωB97M-V, the main method, less 8 kJ/mol for each bound water, which is our estimate of its gain from outer waters. The lowest was given outer waters, as were any close second and any likely form with one or two more bound waters, which may last only among outer ones. The lowest of those was then taken, by that method and the potential's vibrations, or by DFT's own where those were in doubt. It's used in every method. The model with no outer waters uses the form from which that cluster was begun, which needn't be its own lowest. Except under its clusters, a species is described below as it is with no outer waters.", "outer_waters": "The learned potential searched about 250 arrangements of the outer waters on that form, and B3LYP-D4 relaxed the whole of the likeliest cluster in which the solute keeps its protons and ligands. Its vibrations are from one-sided differences of DFT's forces, less the potential's estimate of their anharmonic error. A solute X has the chemical potential of X(H₂O)₁₂, less that of (H₂O)₁₂ at a twelfth of the liquid's concentration. One minimum so stands for the liquid's many arrangements. Bound waters may come off as it relaxes, which leaves more than 12 outer ones, and those further ones are subtracted at water's own chemical potential. The solute's conformation isn't searched again among the waters, so it may keep an inner hydrogen bond that they would really open. A free ligand, or an ion with only water's ligands, usually has the mean of two or three independent searches. Any CCSD(T) value with outer waters is ωB97M-V's, plus what CCSD(T) changes in the reaction without them, in which each proton is for this counted as H₃O⁺ less H₂O. There is none if a species has another form among the waters.", "free_energies": "All methods share the terms for nuclear motion: a rigid rotor with B3LYP-D4's unscaled harmonic vibrations, from differences of its forces, with Grimme's free-rotor entropy for modes under about 100 cm⁻¹. Small imaginary wavenumbers, which waters' nearly free turns often give, count as real. The terms include the spin's multiplicity and the symmetry number, which for a complex and its clusters is that of its donors on the nearest ideal polyhedron, halved if it's chiral and its ligand isn't. A linear complex has the whole molecule's, if that is larger. Other forms, conformers and orbital degeneracy aren't counted. Solutes are at 1 mol/L, and water is the pure liquid.", "energies": "Final energies are single points by PySCF, in the def2-TZVPD basis with density fitting, in SMD's continuum of water at 25 °C, with SMD18's radii for Br and I and at least 2 Å for each metal. Elements past Kr have def2's scalar-relativistic core potentials, and there is no other relativity, no spin–orbit coupling and no counterpoise correction. The second continuum is C-PCM, with 1.2 times the van der Waals radii (1.32 Å for H, and at least 2.4 Å for metals) and no surface tensions. The values in a vacuum are on the same structures. There most ions with two or more negative charges don't bind their last electrons, which only the basis holds in. CCSD(T) is a composite estimate of its basis limit in a vacuum, with ωB97M-V's solvation energy added: Hartree–Fock in quadruple zeta, MP2's correlation extrapolated from triple and quadruple zeta (both by PySCF), and Psi4's DLPNO-CCSD(T) less its local MP2 in triple zeta, with its normal cut-offs, but for a tight one on pairs and looser ones on triples. The bases are jun-cc-pV(n+d)Z for H, B to F and Al to Cl, cc-pwCVnZ for the d block, and aug-cc-pwCVnZ less its highest diffuse shell for the heavier p block, with core potentials from Cu on. The d block's outer cores and the heavier p block's d shells are correlated, and other cores are frozen. On 14 small reactions of ours, the local approximation was 0.014 eV (0.6% of their mean size) from canonical CCSD(T) on average, and at most 0.04 eV (3%), and bound every complex a little too weakly.", "water": "With outer waters, a water molecule's chemical potential is the step from (H₂O)₁₂ to (H₂O)₁₃, by the means of about 16 searches of each. Without them, it's that of one molecule in the continuum, at 55.34 mol/L.", "protons": "With outer waters, the proton's chemical potential is calculated, as the step from (H₂O)₁₂ to H⁺(H₂O)₁₂. Without them it isn't calculated: its hydration free energy is −1112.5 kJ/mol, which Tissandier and colleagues derived from measurements (as given by Kelly, Cramer and Truhlar, J. Phys. Chem. B 111, 408).", "properties": "Charges, spins and Wiberg's bond orders are of ωB97M-V's orbitals in SMD, in intrinsic atomic orbitals that are built on the free atoms' Hartree–Fock orbitals. The frontier levels are that calculation's too, where the lowest empty one is often a diffuse state, and the dipole is about the centre of mass.", "tests": "Of 464 species that were searched again with twice the starts, 13 came out over 14 kJ/mol lower with outer waters, which is 2.5 powers of ten in a constant, and 13 as much higher. The largest fall was 25 kJ/mol. Of 925 searches of outer waters on ions that had several, 1 ended over 25 kJ/mol above their middle one, or the lower of two. Such a stray is left out, but wouldn't be noticed in a complex with a ligand, which nearly always has only one. In 189 reactions with no outer waters, ωB97M-V/def2-QZVPPD was 2.9 kJ/mol from the main method on average (4.2% of their free energies' mean size). In 189 reactions with no outer waters, ωB97M-V by Psi4 was 0.9 kJ/mol from the main method on average (1.3% of their free energies' mean size).", "runs": "The runs below include those on rival forms, whose warnings needn't apply to the forms that are used."}, "results": [{"model": "with 12 outer waters", "equation": "[Ge(OH)₄] + Cl⁻ + H⁺ ⇌ [GeCl(OH)₃] + H₂O", "known_error": "We found too few measured constants of this sort to check it. As a rough guide, this is the check of our binding constants. Against 553 binding constants that were measured, or follow from measured constants, ωB97M-V's values with 12 outer waters were 2.5 powers of ten off on average (50% of their mean size), with a mean error of +1.8.", "scatter": "Independent searches of one solute's outer waters scatter by about 6 kJ/mol, which here is a standard deviation of about 1.3 in the value.", "log₁₀ K of exchange": {"ωB97M-V": -2.9, "PBE0-D3(BJ)": -3.2, "r²SCAN-D4": -4.1, "CCSD(T)": -1.7}, "agreement": "The 4 methods agree in sign, and span 2.4, or 83% of ωB97M-V's value. They share the structures and the model of the water, whose errors aren't in that spread."}, {"model": "with no outer waters", "equation": "[Ge(OH)₄] + Cl⁻ + H⁺ ⇌ [GeCl(OH)₃] + H₂O", "known_error": "We found too few measured constants of this sort to check it. As a rough guide, this is the check of our binding constants. Against 553 binding constants that were measured, or follow from measured constants, ωB97M-V's values with no outer waters were 9.3 powers of ten off on average (185% of their mean size), with a mean error of +9.3.", "log₁₀ K of exchange": {"ωB97M-V": 2.9, "PBE0-D3(BJ)": 6.2, "r²SCAN-D4": 4.9, "LC-ωPBE-D3(BJ)": 6.1, "CCSD(T)": 5.8}, "agreement": "The 5 methods agree in sign, and span 3.3, or 114% of ωB97M-V's value. They share the structures and the model of the water, whose errors aren't in that spread.", "in_another_continuum": {"ωB97M-V in C-PCM": -1.3}}], "free_energy's_parts_kJ_per_mol": {"ωB97M-V energy in a vacuum": -1419.2, "ωB97M-V SMD solvation": 252.1, "the protons' cited hydration": 1112.5, "B3LYP-D4 nuclear motion, with spin and symmetry": 38.0, "total with no outer waters": -16.6, "ωB97M-V change to the model with outer waters": 33.0, "total with 12 outer waters": 16.5}, "species": [{"species": "[Ge(OH)₄]", "spin": "singlet", "coordination_number": 4, "shape": "tetrahedral", "bonds_to_the_centre": [{"donor": "OH", "B3LYP-D4_lengths_Å": [1.774, 1.774, 1.774, 1.774], "ωB97M-V_bond_orders": [0.78, 0.78, 0.78, 0.78]}], "ωB97M-V_charges_e": {"Ge": 1.8, "OH, on average": -0.45}, "most_positive_proton": {"on": "O", "ωB97M-V_charge_e": 0.421, "B3LYP-D4_bond_length_Å": 0.971}, "ωB97M-V_levels_eV": {"highest filled": -11.522, "lowest empty": 0.445}, "ωB97M-V_dipole_D": 0.01, "ωB97M-V_SMD_solvation_energy_kJ_per_mol": -80.2, "CCSD_T1_diagnostic": 0.0129, "B3LYP-D4_zero_point_energy_kJ_per_mol": 140.5, "B3LYP-D4_symmetric_stretch_of_the_bonds_to_the_centre_cm⁻¹": 674, "symmetry_number": 12, "searched": {"relaxations by the learned potential": 264, "constitutions ranked by DFT": 5, "forms that DFT began to relax": 7}, "its_clusters_with_outer_waters": [{"hydrogen_bonds_given_to_the_outer_waters": 4, "hydrogen_bonds_taken_from_them": 3, "ωB97M-V_charge_on_them_e": 0.18, "B3LYP-D4_bonds_to_the_centre_Å": {"OH": [1.765, 1.769, 1.777, 1.778]}, "ωB97M-V_chemical_potential_less_that_with_no_outer_waters_kJ_per_mol": 5.1}, {"hydrogen_bonds_given_to_the_outer_waters": 4, "hydrogen_bonds_taken_from_them": 5, "ωB97M-V_charge_on_them_e": 0.08, "B3LYP-D4_bonds_to_the_centre_Å": {"OH": [1.765, 1.768, 1.78, 1.783]}, "ωB97M-V_chemical_potential_less_that_with_no_outer_waters_kJ_per_mol": 11.3}, {"hydrogen_bonds_given_to_the_outer_waters": 4, "hydrogen_bonds_taken_from_them": 5, "ωB97M-V_charge_on_them_e": 0.08, "B3LYP-D4_bonds_to_the_centre_Å": {"OH": [1.767, 1.77, 1.775, 1.782]}, "ωB97M-V_chemical_potential_less_that_with_no_outer_waters_kJ_per_mol": 9.2}]}, {"species": "Cl⁻", "spin": "singlet", "ωB97M-V_most_negative_donor's_charge_e": -1.0, "ωB97M-V_levels_eV": {"highest filled": -8.9, "lowest empty": 2.17}, "ωB97M-V_dipole_D": 0.0, "ωB97M-V_SMD_solvation_energy_kJ_per_mol": -269.7, "CCSD_T1_diagnostic": 0.0066, "B3LYP-D4_zero_point_energy_kJ_per_mol": 0.0, "symmetry_number": 1, "its_clusters_with_outer_waters": [{"hydrogen_bonds_given_to_the_outer_waters": 0, "hydrogen_bonds_taken_from_them": 4, "ωB97M-V_charge_on_them_e": -0.25, "ωB97M-V_chemical_potential_less_that_with_no_outer_waters_kJ_per_mol": -32.2}, {"hydrogen_bonds_given_to_the_outer_waters": 0, "hydrogen_bonds_taken_from_them": 4, "ωB97M-V_charge_on_them_e": -0.27, "ωB97M-V_chemical_potential_less_that_with_no_outer_waters_kJ_per_mol": -30.5}, {"hydrogen_bonds_given_to_the_outer_waters": 0, "hydrogen_bonds_taken_from_them": 4, "ωB97M-V_charge_on_them_e": -0.26, "ωB97M-V_chemical_potential_less_that_with_no_outer_waters_kJ_per_mol": -31.9}]}, {"species": "[GeCl(OH)₃]", "spin": "singlet", "coordination_number": 4, "shape": "tetrahedral", "bonds_to_the_centre": [{"donor": "Cl", "B3LYP-D4_lengths_Å": [2.153], "ωB97M-V_bond_orders": [0.87]}, {"donor": "OH", "B3LYP-D4_lengths_Å": [1.77, 1.771, 1.774], "ωB97M-V_bond_orders": [0.79, 0.78, 0.78]}], "ωB97M-V_charges_e": {"Ge": 1.64, "Cl": -0.33, "OH, on average": -0.44}, "most_positive_proton": {"on": "O", "ωB97M-V_charge_e": 0.426, "B3LYP-D4_bond_length_Å": 0.973}, "ωB97M-V_levels_eV": {"highest filled": -11.66, "lowest empty": 0.359}, "ωB97M-V_dipole_D": 5.13, "ωB97M-V_SMD_solvation_energy_kJ_per_mol": -66.9, "CCSD_T1_diagnostic": 0.0125, "B3LYP-D4_zero_point_energy_kJ_per_mol": 107.8, "symmetry_number": 3, "searched": {"relaxations by the learned potential": 264, "constitutions ranked by DFT": 6, "forms that DFT began to relax": 8}, "other_forms": [{"form": "[GeCl(OH)₃(H₂O)]", "spin": "singlet", "shape": "trigonal bipyramidal", "donors": {"Cl": 1, "OH": 3, "H₂O": 1}, "free_energy_above_it_with_no_outer_waters_kJ_per_mol": {"ωB97M-V": 14.0, "PBE0-D3(BJ)": 17.4, "r²SCAN-D4": 10.5, "LC-ωPBE-D3(BJ)": 20.3}}], "B3LYP-D4_harmonic_wavenumbers_cm⁻¹": "73 129 169 184 214 227 233 255 408 675 702 707 909 934 944 3751 3754 3760", "B3LYP-D4_atoms_Å": "Ge 0.000 0.000 0.000; Cl 0.939 -1.101 1.594; O 1.176 0.785 -1.066; O -0.908 1.277 0.821; O -0.996 -1.209 -0.834; H -1.323 -0.888 -1.692; H -1.300 1.915 0.199; H 1.636 0.150 -1.643", "forms_compared_with_outer_waters": {"about": "Each is from its own search, and as DFT left it. Their free energies are by ωB97M-V and the learned potential's vibrations, and are unsure by about 10 kJ/mol. ", "forms": [{"form": "[GeCl(OH)₃]", "spin": "singlet", "shape": "tetrahedral", "donors": {"Cl": 1, "OH": 3}, "free_energy_kJ_per_mol": 0}, {"form": "[GeCl(OH)₃(H₂O)]", "spin": "singlet", "shape": "trigonal bipyramidal", "donors": {"Cl": 1, "OH": 3, "H₂O": 1}, "free_energy_kJ_per_mol": 13}]}, "its_clusters_with_outer_waters": [{"hydrogen_bonds_given_to_the_outer_waters": 3, "hydrogen_bonds_taken_from_them": 3, "ωB97M-V_charge_on_them_e": 0.14, "B3LYP-D4_bonds_to_the_centre_Å": {"Cl": [2.161], "OH": [1.756, 1.775, 1.775]}, "ωB97M-V_chemical_potential_less_that_with_no_outer_waters_kJ_per_mol": 8.0}], "the_first_cluster's_B3LYP-D4_atoms_Å": "Ge 0.000 0.000 0.000; Cl 1.515 -0.367 1.497; O 0.748 0.711 -1.445; O -1.138 1.154 0.677; O -0.696 -1.593 -0.359; H -1.397 -1.522 -1.071; H -2.022 1.095 0.192; H 1.238 0.023 -1.984; O -4.940 2.493 -4.554; H -4.495 1.794 -5.100; H -5.789 2.104 -4.292; O 1.374 2.400 -4.780; H 1.973 2.459 -4.001; H 0.489 2.500 -4.372; O -3.616 0.638 -6.065; H -4.140 -0.158 -6.243; H -2.848 0.327 -5.520; O -2.552 -1.246 -2.246; H -2.169 -0.891 -3.094; H -3.134 -1.980 -2.493; O -3.410 0.902 -0.665; H -3.466 1.683 -1.265; H -3.199 0.142 -1.254; O -0.904 2.255 -3.143; H -1.749 2.611 -2.782; H -0.427 1.810 -2.412; O 1.159 -3.310 -1.476; H 0.445 -2.791 -1.036; H 0.699 -3.969 -2.018; O -3.416 3.051 -2.391; H -4.002 2.884 -3.178; H -3.632 3.941 -2.075; O 1.054 -0.343 -5.279; H 1.226 0.624 -5.182; H 1.454 -0.728 -4.468; O -1.551 -0.042 -4.433; H -1.370 0.830 -3.993; H -0.666 -0.288 -4.805; O 2.757 2.480 -2.322; H 2.741 3.370 -1.938; H 2.060 1.984 -1.843; O 2.076 -1.158 -2.824; H 1.809 -2.013 -2.391; H 3.036 -1.089 -2.711"}], "run_times": ["a search by a learned potential (OrbMol-v2, with a cheap continuum), with single points by B3LYP-D4 in C-PCM water in PySCF, 3 runs (3 to 14 atoms): 18 to 79 s each on 8 vCPUs (AMD EPYC, Intel Xeon).", "relaxation of the likeliest forms by B3LYP-D4 in C-PCM water, in PySCF, 4 runs (3 to 12 atoms): 17 to 182 s each on 4 vCPUs (AMD EPYC).", "a search by a learned potential (OrbMol-v2, with a cheap continuum), with single points and forces by B3LYP-D4 in C-PCM water in PySCF, 2 runs (14 to 15 atoms): 74 to 105 s each on 8 vCPUs (AMD EPYC, Intel Xeon).", "vibrations by B3LYP-D4 in C-PCM water, in PySCF, 4 runs (3 to 11 atoms): 5 to 241 s each on 4 vCPUs (AMD EPYC, Intel Xeon).", "def2-TZVPD single points in PySCF, in four functionals in SMD water, and in ωB97M-V also in C-PCM and a vacuum, 11 runs (1 to 11 atoms): 9 to 164 s each on 4 vCPUs (AMD EPYC, Intel Xeon).", "a search for forms with more bound waters by a learned potential (OrbMol-v2, with a cheap continuum), with single points by B3LYP-D4 in C-PCM water in PySCF, 2 runs (14 to 15 atoms): 31 to 37 s each on 8 vCPUs (Intel Xeon).", "a search of outer waters by a learned potential (OrbMol-v2, with a cheap continuum), 8 runs (37 to 47 atoms): 419 to 698 s each on 32 vCPUs (AMD EPYC, Intel Xeon).", "relaxation with outer waters by B3LYP-D4 in C-PCM water, in PySCF, 8 runs (37 to 47 atoms): 310 to 812 s each on 16 vCPUs (AMD EPYC, Intel Xeon).", "vibrations with outer waters by B3LYP-D4 in C-PCM water, in PySCF, 7 runs (37 to 45 atoms): 642 to 2,184 s each on 32 vCPUs (AMD EPYC).", "def2-TZVPD single points in PySCF, in three functionals in SMD water, 5 runs (44 to 47 atoms): 527 to 1,460 s each on 16 vCPUs (AMD EPYC, Intel Xeon).", "single point by B3LYP-D4 in C-PCM water, in PySCF (1 atoms): 11 s on 4 vCPUs (AMD EPYC).", "def2-TZVPD single points in PySCF, in three functionals in SMD water, 3 runs (37 atoms): 535 to 639 s each on 8 vCPUs (AMD EPYC, Intel Xeon).", "relaxation of the likeliest forms by B3LYP-D4 in C-PCM water, in PySCF (11 atoms): 244 s on 8 vCPUs (Intel Xeon)."]}